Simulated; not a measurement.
{"material": "amorphous Ga₆₁In₁₅Zn₁₃Si₁₁ oxide", "nominal_atomic_percent": {"Ga": 24.5, "In": 6.02, "O": 59.84, "Si": 4.42, "Zn": 5.22}, "how_its_cells_were_made": "The learned potential PET-MAD-S 1.6 cooled 6 melts of about 98 atoms (starting temperature 2900 to 3300 K) at 63 to 74 K/ps, with its pressure corrected to DFT's, to 45% of their starting temperature, and then to 300 K in a few ps. VASP, in r²SCAN+rVV10 without spin, then relaxed each glass's atoms and volume at 0 K. Springs kept the hot anions from pairing. So fast a quench leaves more disorder than a real glass has, and the composition may really crystallise or unmix.", "cells": 6, "density": {"method": "The volume that VASP's r²SCAN+rVV10 gave after the learned potential's quench.", "known_error": "It was 4% from the measured density (root mean square) in 45 oxide glasses and dense films.", "g_per_cm3": 5.14}, "thermal_conductivity": {"method": "Calculated by the harmonic theory of Allen and Feldman, in r²SCAN+rVV10 without spin, by our plane-wave PAW DFT code. That relaxed each cell's atoms again at its volume, to 0.003 eV/Å, and found its force constants by perturbation theory, at 500 eV and Γ. They were interpolated to 4×4×4 wavevectors, with the long-ranged forces of the Born charges. A mode's diffusivity sums its couplings to the others by the heat flux, and we gave that sum's delta function a Gaussian's standard deviation of 1.1 meV, which is four spacings of the lower half of the modes. The modes have Bose–Einstein statistics, and the structure is frozen at every temperature. Anharmonicity, the long free paths of sound waves, any electrons' heat and a film's interfaces are left out.", "known_error": "It usually reads low, and it failed its check on films. For about 55 bulk oxide glasses at room temperature, it gave a median 0.8 of the measured value, and 0.65 to 1.1 for eight in ten. About a quarter of those were measured as diffusivities, which we multiplied by our own heat capacities. For 19 oxide and nitride films the median was 0.8 too, but that range was 0.5 to 1.6, and it predicted the changes between one laboratory's films no better than assuming none. In–Zn and In–Ga–Zn oxides read 0.45 to 0.75, and no oxide of Hf or Zr could be checked. Other temperatures are nearly unchecked, and the cold values can be much lower still, as Si₃N₄'s was at 100 K.", "numerical_tests": "In tests on three to fourteen oxide cells each, other k-points, a higher cutoff or HSE06 moved the value at 300 K by under 2%. Twice the atoms moved Al₂O₃'s by 2%, and SiO₂'s by −1 ± 8%. VASP's force constants, with our own sum, agreed within 3% in two cells.", "at_300_k_w_per_m_k": 0.756, "its_standard_error_over_the_cells": 0.02, "by_cell_at_300_k_w_per_m_k": {"1": 0.697, "2": 0.822, "3": 0.749, "4": 0.756, "5": 0.725, "6": 0.789}, "thermal_diffusivity_at_300_k_mm2_per_s": 0.308, "by_temperature_w_per_m_k": {"100 K": 0.438, "150 K": 0.571, "200 K": 0.657, "250 K": 0.715, "300 K": 0.756, "400 K": 0.807, "500 K": 0.836, "600 K": 0.853}}, "minimum_thermal_conductivity": {"method": "Cahill and Pohl's formula, for comparison, with the speeds of sound from Voigt's averages of VASP's r²SCAN+rVV10 elastic constants. For those a learned potential proposed how the ions follow a strain.", "known_error": "For about 75 oxides and nitrides, the value at 300 K was a median 1.0 times the measured one, and 0.7 to 1.6 for eight in ten. Such cells' Young's moduli average about a fifth under the measured ones, so the speeds are probably a tenth low.", "longitudinal_and_transverse_speeds_km_per_s": [5.18, 2.71], "at_300_k_w_per_m_k": 0.98, "at_high_temperature_w_per_m_k": 1.1}, "thermodynamics": {"method": "Our harmonic sums over the same r²SCAN+rVV10 modes of our DFT code, at constant volume.", "known_error": "They weren't checked against measurements. They leave out anharmonicity, expansion, the glass transition and the configurational entropy.", "heat_capacity_j_per_g_k": {"100 K": 0.205, "150 K": 0.301, "200 K": 0.376, "250 K": 0.434, "300 K": 0.478, "400 K": 0.537, "500 K": 0.571, "600 K": 0.593}, "vibrational_entropy_at_300_k_j_per_k_and_mole_of_atoms": 19.6, "zero_point_energy_mev_per_atom": 72.6}, "vibrations": {"method": "Our sums over the same harmonic r²SCAN+rVV10 modes and Allen–Feldman diffusivities of our DFT code, with the cells pooled. A participation ratio is 1 where all atoms share a mode's energy equally.", "known_error": "They weren't checked against measurements. In four cells of various glasses, VASP's wavenumbers agreed within about 5 cm⁻¹ (root mean square). So small a cell describes the lowest band poorly, and overstates a localised mode's participation ratio.", "columns": ["per cent of the modes", "their mean diffusivity in mm²/s", "per cent of the conductivity at 300 K", "their mean participation ratio at Γ", "per cent of the infrared intensity at Γ, by the Born charges of every cell"], "by_wavenumber_per_cm": {"0 to 100": [9.0, 0.569, 22.4, 0.27, 1.0], "100 to 200": [19.9, 0.419, 35.4, 0.38, 4.9], "200 to 300": [16.9, 0.304, 20.3, 0.41, 10.1], "300 to 400": [11.6, 0.185, 7.6, 0.33, 10.6], "400 to 500": [9.2, 0.149, 4.1, 0.2, 15.4], "500 to 600": [10.9, 0.18, 5.0, 0.22, 20.5], "600 to 700": [9.2, 0.178, 3.5, 0.18, 14.1], "700 to 800": [7.1, 0.103, 1.2, 0.1, 7.8], "800 to 900": [2.3, 0.037, 0.1, 0.04, 3.6], "900 to 1000": [2.3, 0.059, 0.1, 0.05, 6.6], "1000 to 1100": [1.4, 0.061, 0.1, 0.04, 4.3], "1100 to 1200": [0.2, 0.042, 0.0, 0.02, 1.1]}}, "dielectric_response": {"method": "Perturbation theory in r²SCAN+rVV10 by our DFT code, on a shifted 2×2×2 mesh, with the ions' part from the harmonic modes at Γ. One soft mode can dominate that part in a cell, so these are medians over every cell.", "known_error": "These weren't themselves checked against measurements. In 356 oxide cells both constants were a median 2% above those of a method in VASP, whose static constant erred by about 25% against measured oxides. That one was 1.6 to 1.8 times too high for five of nine films with much La or Zr, and only 0.4 to 0.6 of the four highest measured constants, those of Nb₂O₅, SrTa₂O₆, LaLuO₃ and a bismuth borate.", "electronic_dielectric_constant": 3.53, "static_dielectric_constant": 11.1, "mean_born_charges_e": {"Ga": 2.91, "In": 3.18, "O": -1.94, "Si": 3.23, "Zn": 2.12}}, "run_times": ["r²SCAN+rVV10 relaxation, perturbation theory with a field and Allen–Feldman sums in our DFT code, 6 runs (97 to 100 atoms): 498 to 602 s each on 16 vCPUs (AMD EPYC)."]}